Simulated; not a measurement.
{"formula": "CaMg2Sn2", "space_group": "I4/mmm", "property": "relaxed structure and formation energy", "method": {"name": "r²SCAN", "program": "dft", "known_error": "On alloys and other crystals with few anions or none in our tests, it missed measured formation enthalpies by 0.05 eV per atom and volumes by 1.5% on average. Its competing phases and elements may have used any of our builds. Put on one zero, their energies agreed within 0.13 meV per atom in nine of ten, but about one magnetic run in fifty ended in another state."}, "notes": ["A learned potential took the relaxation's first steps, and DFT finished it. No distortion of lower symmetry was looked for, except any that an order of spins or orbitals brings, so the crystal may be unstable against one.", "The values with spin–orbit coupling rest on a further run, with no atom moved. All the others leave it out.", "The hull is built from a list of measured and predicted phases of these elements, in the same method. Most of those were relaxed by a learned potential and then loosely by DFT, which in a few left the potential's cell as it was.", "The states at the Fermi level are averaged over about 0.1 eV.", "The formation energy is relative to fcc Ca, hcp Mg and grey Sn.", "r²SCAN puts grey tin, the reference for Sn, about 0.1 eV per atom too far below white tin, the metal (against the real difference in Mehl et al., arXiv:2010.07168). So a metal's formation energy can be about 0.1 eV too high for each Sn atom, as our fit to measured intermetallics also finds, with a wide scatter. That changes its energy above the hull only where elemental Sn is a competing phase."], "values": {"formation_energy_eV_per_atom": -0.415, "energy_above_hull_meV_per_atom": 58, "cohesive_energy_eV_per_atom": 2.82, "band_gap_eV": 0.0, "states_at_fermi_level_per_eV_per_atom": 0.29, "unenhanced_sommerfeld_coefficient_mJ_per_K2_per_mol_of_atoms": 0.69, "density_g_per_cm3": 4.02, "volume_Å3_per_atom": 26.92, "magnetic_order": "none", "formation_energy_with_spin_orbit_eV_per_atom": -0.417, "band_gap_with_spin_orbit_eV": 0.0, "states_at_fermi_level_with_spin_orbit_per_eV_per_atom": 0.3, "dimensions_of_bonding": 3, "is_polar": false, "nearest_neighbours_Å": {"Sn–Sn": 2.82, "Mg–Sn": 2.88, "Ca–Sn": 3.58}, "neighbours": {"Ca": "8 Sn at 3.58 Å and 8 Mg at 3.88 Å", "Mg": "4 Sn at 2.88 Å, 4 Mg at 3.29 Å and 4 Ca at 3.88 Å", "Sn": "1 Sn at 2.82 Å, 4 Mg at 2.88 Å and 4 Ca at 3.58 Å"}, "lowest_mixture_of_other_formulas": [{"formula": "Mg2Sn", "space_group": "Fm-3m", "share_of_atoms": 0.4, "formation_energy_eV_per_atom": -0.26, "structure_is_from": "the Materials Project"}, {"formula": "CaMgSn", "space_group": "Pnma", "share_of_atoms": 0.4, "formation_energy_eV_per_atom": -0.65, "structure_is_from": "the Materials Project"}, {"formula": "CaSn2", "space_group": "R-3m", "share_of_atoms": 0.2, "formation_energy_eV_per_atom": -0.548, "structure_is_by_analogy": true}], "energy_above_that_mixture_meV_per_atom": 58}, "structure": {"cell": {"a": 4.655, "c": 12.422}, "sites": [["Ca", "2a", 0, 0, 0], ["Mg", "4d", 0, 0.5, 0.25], ["Sn", "4e", 0, 0, 0.3863]], "relaxed_in": "r²SCAN", "before_relaxation": {"source": "a calculated one from the Alexandria database", "space_group": "I4/mmm", "cell": {"a": 4.65, "c": 12.63}, "sites": [["Ca", "2a", 0, 0, 0], ["Mg", "4d", 0, 0.5, 0.25], ["Sn", "4e", 0, 0, 0.3873]]}}, "notes_on_the_results": {"notes": ["Another structure of this formula, one built by analogy with a form of BaMg₂Sn₂, in space group P4/nmm, lies 8 meV per atom above the crystal.", "No moments survive from a start with parallel spins.", "Its electrons could fill whole bands, but these overlap the next by at least 1.35 eV."]}, "run_times": {"relaxation_and_ground_state": ["The learned potential PET-MAD, first guess at the structure, which DFT may not use (5 atoms): 10 s on 4 vCPUs (Intel Xeon).", "r²SCAN single point, 4 runs (5 atoms): from 5 s (243 k-points, light settings) to 11 s (800 k-points) on 4 vCPUs (AMD EPYC), summing to 31 s.", "r²SCAN relaxation (5 atoms, 256 k-points, 5 steps): 8 s on 4 vCPUs (AMD EPYC).", "r²SCAN single point with band energies (5 atoms, 400 k-points, bands at 153 k-points): 11 s on 4 vCPUs (AMD EPYC).", "r²SCAN single point with density of states (5 atoms, 147 k-points, 1,176-point k-mesh for the density of states): 10 s on 4 vCPUs (AMD EPYC).", "r²SCAN+SOC single point with density of states (5 atoms, 147 k-points, 1,176-point k-mesh for the density of states): 10 s on 16 vCPUs (AMD EPYC).", "Together these used 7.3 vCPU-minutes."]}}